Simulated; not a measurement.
{"formula": "GeIrTe", "space_group": "P2_1/c", "property": "band gap", "method": {"name": "HSE06, without phonons or spin–orbit coupling, but for the values that name the coupling", "program": "dft", "known_error": "In our tests on nine compounds of Pd, Pt or Ir without moments, none an oxide, fluoride or chloride, HSE06 missed the measured gap by 0.3 eV on average, either way."}, "notes": ["In our tests on eight semiconductors of Ru or Ir, HSE06's gaps were 0.3 eV wider than measured on average, and r²SCAN's were the nearer in six.", "HSE06's band edges were sought on its k-mesh, at points where the ground state's bands lie at or near their edges, and where its own levels pointed to a narrower gap. So a place that symmetry doesn't fix is usually taken from those bands, and is only rough.", "The change that spin–orbit coupling makes to the gap is from HSE06 made self-consistent with it.", "Coordinates of k are in the reciprocal axes of the conventional cell."], "caution": "The crystal's structure or ground state is in some doubt; see the notes after the results.", "values": {"band_gap_eV": 1.32, "gap_type": "indirect", "valence_top_at": "near k = (0.08, 0, 0.37)", "conduction_bottom_at": "zone-boundary point k = (0.5, 0.5, −0.5)", "least_direct_gap_eV": 1.63, "least_direct_gap_at": "near k = (0.44, 0.47, −0.56)", "band_gap_with_spin_orbit_eV": 1.32, "least_direct_gap_with_spin_orbit_eV": 1.69}, "structure": {"cell": {"a": 6.438, "b": 6.381, "c": 6.502, "beta": 114.48}, "sites": [["Ge", "4e", 0.1467, 0.1492, 0.3328], ["Ir", "4e", 0.2194, 0.0087, 0.7076], ["Te", "4e", 0.3404, 0.6218, 0.6352]], "relaxed_in": "r²SCAN", "starting_structure": "a calculated one from the Alexandria database"}, "ground_state": {"method": "r²SCAN", "program": "dft", "energy_above_hull_meV_per_atom": 0, "band_gap_eV": 0.94, "band_gap_with_spin_orbit_eV": 0.94, "magnetic_order": "none"}, "notes_on_the_results": {"notes": ["The remaining notes are on the crystal's structure and ground state.", "Learned potentials relaxed some other structures of this formula and put them higher, and DFT didn't calculate them, so one may still be lower."]}, "run_times": {"this_property": ["HSE06 single point with band energies, 2 runs (12 atoms): 22 s (20 k-points, bands at 3 k-points) and 52 s (72 k-points, bands at 9 k-points) on 16 vCPUs (AMD EPYC).", "HSE06 single point (12 atoms, 72 k-points): 2.9 min on 16 vCPUs (AMD EPYC).", "HSE06+SOC single point with band energies (12 atoms, 20 k-points, bands at 3 k-points): 2.7 min on 32 vCPUs (AMD EPYC).", "Together these used 2.5 vCPU-hours."]}}